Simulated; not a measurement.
{"formula": "Ta3Mo", "space_group": "P2_1/m", "property": "electric field gradients and quadrupole couplings", "method": {"name": "r²SCAN", "program": "dft", "known_error": "In our tests on 74 crystals, 83 quadrupole couplings of various elements lay typically 10% from the measured ones, and within 25% four times in five, though small ones can be far off."}, "notes": ["The gradients are for atoms at rest. Vzz is the tensor's principal value of largest size. A coupling is the size of eQVzz/h, for the isotope's tabulated quadrupole moment Q (Stone, IAEA, INDC(NDS)-0833, 2021). A site's number counts its element's sites in the structure's order.", "Spin–orbit coupling is left out, which can move the gradients at and beside Ta. In our tests it moved some heavy elements' by next to nothing, and Bi's in Bi₂Se₃ by over half."], "caution": "Some of these results are doubtful; see the notes after them.", "structure": {"cell": {"a": 5.412, "b": 4.617, "c": 5.652, "beta": 100.53}, "sites": [["Ta", "2e", 0.1091, 0.25, 0.4262], ["Ta", "2e", 0.141, 0.25, 0.9354], ["Ta", "2e", 0.6205, 0.25, 0.6908], ["Mo", "2e", 0.6265, 0.25, 0.1915]], "relaxed_in": "r²SCAN", "starting_structure": "a calculated one from the Alexandria database"}, "values": {"sites": {"Ta1": {"Vzz_1e21_V_per_m2": 1.5, "asymmetry": 0.77, "isotope": "181Ta", "quadrupole_coupling_size_MHz": 115, "highest_NQR_line_MHz": 23.1}, "Ta2": {"Vzz_1e21_V_per_m2": 2.14, "asymmetry": 0.49, "isotope": "181Ta", "quadrupole_coupling_size_MHz": 164, "highest_NQR_line_MHz": 34.3}, "Ta3": {"Vzz_1e21_V_per_m2": -3.44, "asymmetry": 0.83, "isotope": "181Ta", "quadrupole_coupling_size_MHz": 264, "highest_NQR_line_MHz": 52.3}, "Mo": {"Vzz_1e21_V_per_m2": -0.85, "asymmetry": 0.5, "Vzz_axis": "along b", "isotope": "95Mo", "quadrupole_coupling_size_MHz": 0.45, "highest_NQR_line_MHz": 0.129}}}, "ground_state": {"method": "r²SCAN", "program": "dft", "energy_above_hull_meV_per_atom": 10, "magnetic_order": "none"}, "notes_on_the_results": {"notes": ["At Mo, a coarser mesh of k-points changes the gradient by 14%.", "By Löwdin's projections, Mo's d orbitals hold 5.44 electrons, and dxy + dx²−y² − (dxz + dyz)/2 − dz² is 0.00, with z along the axis of Vzz. These counts move charge from anions to cations, so they compare only between sites with like neighbours, and to about 0.03 electron. A positive imbalance makes Vzz more positive, but uneven p orbitals, which aren't counted, often outweigh it.", "At Ta1, Ta2 and Ta3, a coarser mesh of k-points may change the gradient by up to a quarter, or by 0.04 × 10²¹ V/m² where it is small.", "Where the asymmetry is near 1, Vzz's sign and axis say little."]}, "run_times": {"this_property": ["r²SCAN single point with electric field gradients, 2 runs (8 atoms): 17 s (1,320 k-points) and 32 s (2,904 k-points) on 16 vCPUs (AMD EPYC).", "r²SCAN single point (8 atoms, 648 k-points): 12 s on 16 vCPUs (AMD EPYC).", "Together these used 16 vCPU-minutes."]}}